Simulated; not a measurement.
{"formula": "V14MoAl", "space_group": "Cmmm", "property": "relaxed structure and formation energy", "method": {"name": "r²SCAN", "program": "dft", "known_error": "On magnetic metals in our tests, it missed measured formation enthalpies by 0.08 eV per atom and volumes by 2% on average. Its competing phases and elements may have used any of our builds. Put on one zero, their energies agreed within 0.13 meV per atom in nine of ten, but about one magnetic run in fifty ended in another state."}, "notes": ["A learned potential took the relaxation's first steps, and DFT finished it. No distortion of lower symmetry was looked for, except any that an order of spins or orbitals brings, so the crystal may be unstable against one.", "The hull is built from a list of measured and predicted phases of these elements, in the same method. Most of those were relaxed by a learned potential and then loosely by DFT, which in a few left the potential's cell as it was.", "In our tests the cohesive energies of 22 transition metals missed by 0.4 eV per atom on average, and a compound carries its elements' errors in proportion.", "The states at the Fermi level are averaged over about 0.1 eV.", "A label such as V1 counts that element's sites, in the structure's order.", "The formation energy is relative to bcc V, bcc Mo and fcc Al."], "caution": "Some of these results are doubtful; see the notes after them.", "values": {"formation_energy_eV_per_atom": -0.072, "energy_above_hull_meV_per_atom": 30, "cohesive_energy_eV_per_atom": 4.74, "band_gap_eV": 0.0, "states_at_fermi_level_per_eV_per_atom": 1.01, "unenhanced_sommerfeld_coefficient_mJ_per_K2_per_mol_of_atoms": 2.39, "density_g_per_cm3": 6.35, "volume_Å3_per_atom": 13.66, "magnetic_order": "antiferromagnetic", "kind_of_order_is_decided_in_this_method": true, "net_moment_μB_per_formula_unit": 0.0, "dimensions_of_bonding": 3, "is_polar": false, "nearest_neighbours_Å": {"V–V": 2.49, "V–Mo": 2.59, "V–Al": 2.64}, "neighbours": {"V1": "14 V at 2.57 to 3.01 Å", "V2 and V3": "14 V (8 at 2.49 to 2.64 and 6 at 2.97 to 3.04 Å)", "V4": "10 V (4 at 2.59, 2 at 3.01 and 4 at 3.06 Å), 2 Mo at 2.64 Å and 2 Al at 2.64 Å", "V5": "12 V at 2.56 to 3.04 Å, 1 Al at 2.98 Å and 1 Mo at 3.07 Å", "V6": "12 V at 2.49 to 3.15 Å, 1 Mo at 2.59 Å and 1 Al at 2.67 Å", "Mo": "12 V (4 at 2.59, 4 at 2.64 and 4 at 3.07 Å) and 2 Al at 3.01 Å", "Al": "12 V (4 at 2.64, 4 at 2.67 and 4 at 2.98 Å) and 2 Mo at 3.01 Å"}, "lowest_mixture_of_other_formulas": [{"formula": "V14Mo", "space_group": "P-1", "share_of_atoms": 0.713, "formation_energy_eV_per_atom": -0.04, "structure_is_from": "our own calculations"}, {"formula": "V3Al", "space_group": "Fm-3m", "share_of_atoms": 0.25, "formation_energy_eV_per_atom": -0.278, "structure_is_from": "our own calculations"}, {"formula": "V3Mo2", "space_group": "R-3m", "share_of_atoms": 0.037, "formation_energy_eV_per_atom": -0.121, "structure_is_by_analogy": true}], "energy_above_that_mixture_meV_per_atom": 30}, "structure": {"cell": {"a": 6.025, "b": 8.675, "c": 8.364}, "sites": [["V", "2a", 0, 0, 0], ["V", "2b", 0.5, 0, 0], ["V", "4e", 0.25, 0.25, 0], ["V", "4f", 0.25, 0.25, 0.5], ["V", "8n", 0, 0.2431, 0.2476], ["V", "8o", 0.2615, 0, 0.2429], ["Mo", "2c", 0.5, 0, 0.5], ["Al", "2d", 0, 0, 0.5]], "relaxed_in": "r²SCAN", "before_relaxation": {"source": "a guess, made by putting other elements into another crystal's structure, and relaxing or resizing it with learned potentials", "space_group": "Cmmm", "cell": {"a": 6.001, "b": 8.609, "c": 8.378}, "sites": [["V", "2a", 0, 0, 0], ["V", "2b", 0.5, 0, 0], ["V", "4e", 0.25, 0.25, 0], ["V", "4f", 0.25, 0.25, 0.5], ["V", "8n", 0, 0.2435, 0.2494], ["V", "8o", 0.2604, 0, 0.2416], ["Mo", "2c", 0.5, 0, 0.5], ["Al", "2d", 0, 0, 0.5]]}}, "notes_on_the_results": {"notes": ["Another structure of this formula, one from Alexandria in space group P4/mmm, lies 14 meV per atom above the crystal.", "The relaxed crystal is itself among the listed phases, one built by analogy with a form of V₁₄WAl.", "DFT often gives a metal weak moments that the real one lacks, so this one's may not be real.", "In its magnetic order, a distortion strains the crystal by up to 0.4% and shifts atoms by up to 0.03 Å, which is averaged out in the structure that is given."]}, "run_times": {"relaxation_and_ground_state": ["The learned potential PET-OMat, first guess at the structure, which DFT may not use (16 atoms): 8 s on 4 vCPUs (AMD EPYC).", "r²SCAN single point, 3 runs (16 atoms): from 19 s (144 k-points, light settings) to 89 s (48 k-points, spin-polarised) on 4 vCPUs (Intel Xeon), summing to 2.4 min.", "r²SCAN single point, 23 runs: from 13 s (16 atoms, 192 k-points, spin-polarised, light settings) to 4.6 min (32 atoms, 480 k-points, spin-polarised) on 16 vCPUs (Intel Xeon), summing to 24 min.", "r²SCAN relaxation, 6 runs: from 63 s (16 atoms, 180 k-points, spin-polarised, 6 steps) to 4.1 min (32 atoms, 90 k-points, spin-polarised, 7 steps) on 16 vCPUs (Intel Xeon), summing to 11 min.", "r²SCAN single point (32 atoms, 72 k-points, spin-polarised, light settings): 9.6 min on 16 vCPUs (Intel Xeon).", "r²SCAN single point with band energies (32 atoms, 480 k-points, bands at 189 k-points, spin-polarised): 16 min on 16 vCPUs (Intel Xeon).", "Together these used 16 vCPU-hours."]}}